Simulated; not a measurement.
{"formula": "Zr2NiAu3Al2", "space_group": "P3m1", "property": "optical response and colour of a metal", "method": {"name": "r²SCAN", "program": "dft", "known_error": "In our tests on 21 metals, its reflectance near 633 nm missed the measured one by 4 percentage points in the median, but by 19 to 28 in copper, TiN and AuAl₂, and in an earlier test by 38 in VN."}, "notes": ["The spectrum is that of independent particles, without local fields or spin–orbit coupling. The free electrons' damping isn't calculated, but taken as 0.1 eV. The transitions between bands are smeared by 0.1 eV, and their lifetimes, which would smooth peaks and dips, are left out.", "A reflectance is a flat surface's at normal incidence, and the colour is that of its mirror reflection in daylight. They and ε are means over polarisations. The film is free-standing and has that mean ε, and the sunlight is AM1.5G. The sphere is far smaller than the wavelength, and a value for a range is a mean over photon energy. The dip is the lowest clear local minimum from 390 to 750 nm, and its place is only rough.", "r²SCAN puts the filled d bands of Au too high, so any transitions from them begin too low, in a true metal by some tenths of an eV.", "The lowest plasmon is taken as the first energy at which ε₁ rises through zero with an ε₂ under 2, or under 5 if that zero is sharp. The strongest peak of energy loss can lie far higher. Over 8 eV ε₁ often grazes zero, so the plasmon can be many eV wide, and another zero could have counted. Its energy hasn't been tested against measurement."], "structure": {"cell": {"a": 4.354, "c": 8.516}, "sites": [["Zr", "1a", 0, 0, 0], ["Zr", "1b", "1/3", "2/3", 0.4843], ["Ni", "1a", 0, 0, 0.3167], ["Au", "1a", 0, 0, 0.6401], ["Au", "1b", "1/3", "2/3", 0.1641], ["Au", "1b", "1/3", "2/3", 0.8335], ["Al", "1c", "2/3", "1/3", 0.2726], ["Al", "1c", "2/3", "1/3", 0.7339]], "relaxed_in": "r²SCAN", "starting_structure": "a calculated one from the Open Quantum Materials Database"}, "values": {"unscreened_plasma_energy_of_free_electrons_eV": 3.01, "least_unscreened_plasma_energy_over_polarisations_eV": 1.86, "polarisation_of_plasmon_and_onset": "across c", "lowest_plasmon_eV": 14.02, "interband_onset_eV": null, "reflectance_percent": {"450 nm": 51, "550 nm": 49, "633 nm": 46, "650 nm": 46}, "permittivity_at_633_nm": {"ε1": 11, "ε2": 18}, "dip_in_reflectance": {"wavelength_nm": 720, "reflectance_percent": 44}, "interband_ε2": {"0.5 eV": 43, "0.75 eV": 22, "1 eV": 23, "1.25 eV": 20, "1.5 eV": 17, "2 eV": 18, "3 eV": 18, "5 eV": 9.4}, "colour_CIELAB": {"L*": 75, "a*": -2, "b*": -2, "C*": 2}, "sunlight_absorbed_by_an_opaque_piece_percent": 50, "daylight_through_a_10_nm_film_percent": 21, "width_of_hyperbolic_range_eV": 0.05, "absorption_of_a_small_sphere_in_water_um2_per_um3": {"400 to 700 nm": 11, "700 to 1350 nm": 5.5}, "mean_interband_ε2_from_800_to_2500_nm": 23}, "ground_state": {"method": "r²SCAN", "program": "dft", "energy_above_hull_meV_per_atom": 52, "magnetic_order": "none"}, "notes_on_the_results": {"notes": ["The free electrons' plasma energy is 3.01 eV (3.4 across c and 1.9 along c). The plasmon is given for light polarised across c, where the crystal conducts best. That polarisation's ε₁ first rises through zero at 0.68 eV, but with an ε₂ of 21 that is too damped to count as a plasmon. The lowest zero that is sharp, or has little loss, is the plasmon at 14.02 eV.", "Up to 8 eV, the mean ε₂ of the transitions between bands has local peaks of 43 at 0.5 eV and 23 at 2.5 eV. For light polarised across c, the ε₂ of the transitions between bands is already over 1 at 0.3 eV, the lowest energy that is looked at, so no onset is given. A clear window, in which it stays under 1 just above the plasmon, is looked for only where the plasmon lies under 5 eV.", "At 633 nm, by axis, ε is 13 + 14i across c and 8.7 + 25i along c. Depending on the polarisation, it reflects 43% across c and 53% along c, a contrast of 11 points by the unrounded values.", "The absorption of a small sphere of it in water has no strong, clear peak between 0.5 and 5 eV, but rises to 54 μm² per μm³ by 5 eV. The sphere's plasmon needs ε₁ near −3.5 and a small ε₂.", "From 0.3 eV, the lowest energy that is looked at, to 0.35 eV the crystal is hyperbolic: ε₁ is negative for one polarisation and positive for another, and in both larger in size than ε₂. The loss matters least at 0.31 eV, where ε is −73 + 59i across c and 38 + 31i along c. Its upper end is set by the negative ε₁, and just beyond it ε is −45 + 47i across c."]}, "run_times": {"this_property": ["r²SCAN single point with independent-particle optics (8 atoms, 500 k-points, 110 bands, k·p interpolation between the k-points): 97 s on 4 vCPUs (AMD EPYC)."]}}